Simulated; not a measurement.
{"material": "amorphous Dy₀.₈Si₀.₂O₁.₆ on SiGe", "family": "amorphous insulators on silicon, germanium and other cubic channels", "design": {"channel": "SiGe", "host": "Dy", "guest": "Si", "share": 0.2, "nitrogen": 0}, "what": "one periodic stack of amorphous Dy₀.₈Si₀.₂O₁.₆ and SiGe(001), with two interfaces", "formula": "Dy36Ge44O88Si53", "method": "A stack is periodic, with two abrupt interfaces on SiGe(001), and has no native oxide, interlayer, hydrogen or fixed charge. The insulator has just enough extra anions to take the electrons of the faces' cut bonds. The channel is an unstrained, ordered cell of eight atoms, and not a random alloy. The insulator was melted and quenched between the faces by the learned potential PET-MAD, with every mass set to 25 u, under restraints that keep the channel whole, its back bonds free of anions, the anions apart and the film unpolarised. Then r²SCAN relaxed it for up to about eight steps at one k-point, with the channel's inner planes held, and lined up the two sides by the potentials at their atoms. The insulator's edges are medians over 6 cells of the glass alone, which PET-MAD quenched and r²SCAN relaxed. They are from PBE0 with 1/ε∞ of exact exchange, in one snapshot of PET-MAD's zero-point and 300 K vibrations. The channel's edges are HSE06's at r²SCAN's lattice, with the valence edge raised as spin–orbit coupling raises r²SCAN's. The code is our DFT code, but for the channel's lattice and spin–orbit shift and the glass's ε∞, which are VASP's.", "check_against_measurements": {"summary": "This method failed its check, against internal photoemission from one group on 12 channels and photoemission from seven groups on silicon. Between channels, a change in the insulator's conduction edge over the channel's valence edge was 0.68 eV off (root mean square), where 0.5 was allowed and predicting no change gives 0.70. A change of insulator was 0.69 eV off for electrons, against 0.64, and 0.87 for holes, against 0.92. Without silica, both were about twice as far off as predicting no change. Against internal photoemission, the conduction edges of insulators other than silica lay 0.5 eV too low on silicon, on average, and 0.5 eV too high on germanium. Barriers for holes were 0.7 eV too high on average, and Al₂O₃'s and HfO₂'s on silicon 0.9 to 2.3 eV too high. Nine of the alloy channels weren't compared, SiGe among them. The channel's gap, which the barrier for electrons subtracts, is unchecked, as are the density, the permittivity and the bonds.", "properties": {}}, "known_limit": "Where our DFT code holds a lanthanide's 4f shell in the core, it uses pslibrary's PAW files with an added f projector. That projector was set by agreement with VASP, so a repeat in VASP isn't wholly independent.", "caveats": ["The potential feels no long-range field, and it sets where the ions near the interface end up, and so the interface's dipole. Melting eight pairs again in r²SCAN moved their mean barriers by up to 0.7 eV, and the standard errors leave that out.", "A stack has a gap if r²SCAN gives it over 0.3 eV at its one k-point. The others are averaged in, and the mean is unsound if they are the majority.", "The learned potential treated Dy as Y. DFT has Dy with its 4f shell in the core, so the edges leave out any 4f levels.", "By our own rule, a cell is partly crystallised if its cations' strongest Bragg peak is over half a perfect crystal's. Glassy ones have 0.15 to 0.4 of it, and some lie between.", "The hybrid's gaps of these glasses can miss those of real films by about 2 eV either way. Silica's is 9.9 eV against a measured 8.9 (Afanas'ev and Stesmans, 2000)."], "this_stack": {"electron_barrier_ev": 2.935, "hole_barrier_ev": 2.305, "r2scan_gap_at_one_k_point_ev": 1.128}, "mean_of_all_stacks": {"electron_barrier_ev": 2.216, "hole_barrier_ev": 3.025, "percent_with_a_gap": 90.0}, "partly_crystallised": false, "strongest_bragg_peak_of_the_cations": 0.232, "mean_atom_of_the_channel_faces": {"bonds_to_insulator_anions": 2.0, "bonds_to_insulator_cations": 0.0, "bonds_along_the_face": 0.0, "share_with_under_four_bonds": 0.0}, "largest_force_left_ev_angstrom": 0.748, "quench_ps": 13.8, "structure_from_learned_potential": {"lattice_angstrom": [[11.106, 0.0, 0.0], [0.0, 11.106, 0.0], [0.0, 0.0, 31.713]], "sites_fractional": [["Si", 0.9976, 0.9936, 0.4418], ["Ge", 0.2851, 0.2698, 0.4381], ["Si", 0.0169, 0.5265, 0.4348], ["Ge", 0.2129, 0.747, 0.4447], ["Si", 0.5232, 0.0218, 0.435], ["Ge", 0.7336, 0.2317, 0.4344], ["Si", 0.4906, 0.4954, 0.4417], ["Ge", 0.7935, 0.7723, 0.442], ["Si", 0.1278, 0.3787, 0.3975], ["Ge", 0.3908, 0.1319, 0.3908], ["Si", 0.1228, 0.8849, 0.3941], ["Ge", 0.3754, 0.6345, 0.4006], ["Si", 0.62, 0.3837, 0.3953], ["Ge", 0.8846, 0.121, 0.3948], ["Si", 0.632, 0.8744, 0.3981], ["Ge", 0.8861, 0.6341, 0.3908], ["Si", 0.0066, 0.2524, 0.3524], ["Ge", 0.2521, 0.0054, 0.3508], ["Si", 0.0094, 0.7582, 0.3487], ["Ge", 0.2506, 0.5056, 0.3527], ["Si", 0.5103, 0.2578, 0.3485], ["Ge", 0.7498, 0.9996, 0.3511], ["Si", 0.5048, 0.7518, 0.3538], ["Ge", 0.7496, 0.5045, 0.3513], ["Si", 0.1223, 0.125, 0.3064], ["Ge", 0.3778, 0.375, 0.3064], ["Si", 0.1223, 0.625, 0.3064], ["Ge", 0.3778, 0.875, 0.3064], ["Si", 0.6223, 0.125, 0.3064], ["Ge", 0.8778, 0.375, 0.3064], ["Si", 0.6223, 0.625, 0.3064], ["Ge", 0.8778, 0.875, 0.3064], ["Si", 0.0027, 0.0, 0.2627], ["Ge", 0.2472, 0.25, 0.2627], ["Si", 0.0027, 0.5, 0.2627], ["Ge", 0.2472, 0.75, 0.2627], ["Si", 0.5027, 0.0, 0.2627], ["Ge", 0.7472, 0.25, 0.2627], ["Si", 0.5027, 0.5, 0.2627], ["Ge", 0.7472, 0.75, 0.2627], ["Si", 0.1223, 0.375, 0.2189], ["Ge", 0.3778, 0.125, 0.2189], ["Si", 0.1223, 0.875, 0.2189], ["Ge", 0.3778, 0.625, 0.2189], ["Si", 0.6223, 0.375, 0.2189], ["Ge", 0.8778, 0.125, 0.2189], ["Si", 0.6223, 0.875, 0.2189], ["Ge", 0.8778, 0.625, 0.2189], ["Si", 0.0027, 0.25, 0.1751], ["Ge", 0.2472, 0.0, 0.1751], ["Si", 0.0027, 0.75, 0.1751], ["Ge", 0.2472, 0.5, 0.1751], ["Si", 0.5027, 0.25, 0.1751], ["Ge", 0.7472, 0.0, 0.1751], ["Si", 0.5027, 0.75, 0.1751], ["Ge", 0.7472, 0.5, 0.1751], ["Si", 0.1223, 0.125, 0.1313], ["Ge", 0.3778, 0.375, 0.1313], ["Si", 0.1223, 0.625, 0.1313], ["Ge", 0.3778, 0.875, 0.1313], ["Si", 0.6223, 0.125, 0.1313], ["Ge", 0.8778, 0.375, 0.1313], ["Si", 0.6223, 0.625, 0.1313], ["Ge", 0.8778, 0.875, 0.1313], ["Si", 0.0028, 0.0051, 0.0899], ["Ge", 0.2482, 0.2476, 0.0863], ["Si", 0.0036, 0.4995, 0.0853], ["Ge", 0.2463, 0.751, 0.087], ["Si", 0.5049, 0.0003, 0.0858], ["Ge", 0.7483, 0.2495, 0.0866], ["Si", 0.5003, 0.5052, 0.0896], ["Ge", 0.7481, 0.7468, 0.0875], ["Si", 0.1242, 0.3734, 0.0411], ["Ge", 0.3821, 0.1251, 0.0415], ["Si", 0.121, 0.8848, 0.0468], ["Ge", 0.3801, 0.6267, 0.0444], ["Si", 0.6185, 0.3824, 0.047], ["Ge", 0.8903, 0.1287, 0.0438], ["Si", 0.626, 0.8711, 0.0429], ["Ge", 0.8818, 0.6294, 0.042], ["Si", 0.0321, 0.2296, 0.9962], ["Ge", 0.2366, 0.0108, 0.9979], ["Si", 0.9978, 0.7714, 0.0032], ["Ge", 0.2757, 0.4796, 0.9995], ["Si", 0.488, 0.2756, 0.0029], ["Ge", 0.7888, 0.9687, 0.0036], ["Si", 0.519, 0.7323, 0.0003], ["Ge", 0.7259, 0.5222, 0.0004], ["O", 0.7443, 0.9981, 0.8547], ["Dy", 0.2633, 0.0121, 0.5099], ["O", 0.2343, 0.7959, 0.8058], ["O", 0.1086, 0.7076, 0.6694], ["O", 0.1614, 0.0489, 0.5661], ["O", 0.2758, 0.9555, 0.9472], ["O", 0.5124, 0.0729, 0.7082], ["Dy", 0.7177, 0.3064, 0.579], ["Dy", 0.6606, 0.1494, 0.7532], ["O", 0.2621, 0.5337, 0.9479], ["Dy", 0.3614, 0.0913, 0.8988], ["Dy", 0.835, 0.3073, 0.8179], ["Si", 0.7231, 0.5141, 0.9009], ["O", 0.941, 0.9035, 0.5598], ["O", 0.9294, 0.4707, 0.4704], ["Dy", 0.2422, 0.5615, 0.6818], ["Dy", 0.0462, 0.1366, 0.753], ["Si", 0.6701, 0.1248, 0.8603], ["O", 0.6553, 0.2096, 0.8191], ["O", 0.9184, 0.834, 0.8501], ["Dy", 0.6514, 0.649, 0.5367], ["O", 0.7621, 0.9611, 0.7151], ["Dy", 0.1204, 0.9138, 0.8498], ["O", 0.6916, 0.2036, 0.6789], ["O", 0.3202, 0.9511, 0.6371], ["O", 0.9722, 0.3242, 0.5344], ["Dy", 0.6175, 0.5764, 0.6398], ["O", 0.5494, 0.5468, 0.4837], ["O", 0.7777, 0.2063, 0.885], ["O", 0.7627, 0.0391, 0.9546], ["Si", 0.0815, 0.2919, 0.656], ["O", 0.7555, 0.4303, 0.6286], ["O", 0.2689, 0.3004, 0.5709], ["Si", 0.5804, 0.836, 0.7941], ["O", 0.0385, 0.2765, 0.813], ["O", 0.8837, 0.8399, 0.6537], ["Dy", 0.9599, 0.6351, 0.868], ["O", 0.468, 0.8133, 0.7606], ["Dy", 0.5879, 0.0609, 0.5289], ["O", 0.025, 0.2486, 0.6111], ["O", 0.0733, 0.465, 0.8701], ["O", 0.2947, 0.5279, 0.5522], ["Dy", 0.3185, 0.9627, 0.7758], ["Dy", 0.372, 0.6467, 0.8063], ["O", 0.0006, 0.999, 0.698], ["Si", 0.3987, 0.5899, 0.5803], ["Dy", 0.3014, 0.1358, 0.6058], ["O", 0.0283, 0.0625, 0.8879], ["O", 0.389, 0.3928, 0.4561], ["O", 0.4536, 0.7127, 0.5603], ["Dy", 0.1175, 0.4264, 0.5737], ["O", 0.7985, 0.2711, 0.4835], ["O", 0.0467, 0.9641, 0.7879], ["Si", 0.8896, 0.9029, 0.7001], ["O", 0.1337, 0.1316, 0.9835], ["O", 0.2291, 0.8768, 0.7229], ["O", 0.4135, 0.0287, 0.5588], ["O", 0.7026, 0.7692, 0.7781], ["Dy", 0.1533, 0.8977, 0.6633], ["Dy", 0.1057, 0.7537, 0.7556], ["O", 0.6096, 0.0031, 0.6374], ["O", 0.5589, 0.25, 0.5455], ["Dy", 0.4068, 0.3613, 0.5306], ["O", 0.5714, 0.2236, 0.9666], ["O", 0.251, 0.1396, 0.7527], ["O", 0.1923, 0.8209, 0.4942], ["O", 0.2874, 0.2064, 0.4885], ["Dy", 0.9837, 0.112, 0.5522], ["O", 0.5663, 0.764, 0.6544], ["O", 0.1092, 0.7527, 0.8901], ["O", 0.8628, 0.5689, 0.6928], ["Dy", 0.0776, 0.2639, 0.8867], ["Si", 0.514, 0.449, 0.735], ["O", 0.5482, 0.1067, 0.886], ["O", 0.2102, 0.5861, 0.7517], ["O", 0.3691, 0.607, 0.63], ["Dy", 0.5538, 0.7091, 0.8997], ["O", 0.8033, 0.4097, 0.7623], ["Dy", 0.4685, 0.87, 0.602], ["O", 0.3843, 0.4377, 0.7081], ["Dy", 0.9974, 0.752, 0.5237], ["Dy", 0.8429, 0.9318, 0.7949], ["O", 0.9116, 0.8809, 0.4576], ["Dy", 0.3598, 0.4503, 0.8923], ["Dy", 0.9328, 0.6453, 0.6349], ["O", 0.6214, 0.4904, 0.7022], ["O", 0.0966, 0.7024, 0.9769], ["Si", 0.5763, 0.126, 0.663], ["O", 0.3882, 0.3682, 0.9837], ["O", 0.4676, 0.2052, 0.6439], ["O", 0.6282, 0.1155, 0.4553], ["O", 0.097, 0.6312, 0.459], ["O", 0.2921, 0.015, 0.8441], ["O", 0.6184, 0.6336, 0.9824], ["O", 0.8106, 0.4589, 0.8657], ["Dy", 0.25, 0.7322, 0.9334], ["O", 0.9811, 0.609, 0.798], ["O", 0.7536, 0.4506, 0.9488], ["Dy", 0.3663, 0.2349, 0.7096], ["O", 0.4528, 0.9775, 0.4763], ["O", 0.753, 0.6837, 0.5971], ["O", 0.914, 0.8007, 0.737], ["O", 0.7979, 0.711, 0.4937], ["O", 0.3743, 0.6521, 0.8833], ["O", 0.9653, 0.2736, 0.9536], ["Dy", 0.805, 0.3745, 0.6922], ["Dy", 0.1268, 0.4583, 0.8036], ["O", 0.5237, 0.5028, 0.5781], ["O", 0.6061, 0.9779, 0.7848], ["Si", 0.8679, 0.3857, 0.5058], ["O", 0.7691, 0.4548, 0.5338], ["O", 0.9007, 0.862, 0.9781], ["O", 0.2084, 0.2212, 0.6649], ["O", 0.0235, 0.6122, 0.571], ["O", 0.7783, 0.1108, 0.5685], ["O", 0.3059, 0.4711, 0.8285], ["O", 0.2693, 0.2646, 0.8976], ["O", 0.6303, 0.8811, 0.5542], ["O", 0.5106, 0.5451, 0.7725], ["O", 0.531, 0.3047, 0.7458], ["O", 0.8511, 0.1333, 0.7747], ["Dy", 0.5824, 0.8809, 0.7048], ["O", 0.0577, 0.0577, 0.4821], ["Dy", 0.7587, 0.2382, 0.9492], ["O", 0.5326, 0.7878, 0.8385], ["Dy", 0.8149, 0.6086, 0.7568], ["Dy", 0.7756, 0.9092, 0.5972], ["O", 0.5769, 0.5072, 0.895], ["O", 0.1148, 0.4383, 0.6464], ["Dy", 0.8787, 0.9552, 0.9034], ["O", 0.9952, 0.2842, 0.6976], ["O", 0.7592, 0.6572, 0.9024], ["O", 0.4567, 0.779, 0.9574]]}, "structure_after_r2scan": {"lattice_angstrom": [[11.106, 0.0, 0.0], [0.0, 11.106, 0.0], [0.0, 0.0, 31.713]], "sites_fractional": [["Si", 0.9911, 0.9866, 0.4408], ["Ge", 0.2834, 0.2641, 0.4365], ["Si", 0.014, 0.5172, 0.4333], ["Ge", 0.2066, 0.7386, 0.4432], ["Si", 0.5187, 0.016, 0.4332], ["Ge", 0.7271, 0.226, 0.4342], ["Si", 0.4863, 0.4882, 0.4412], ["Ge", 0.7896, 0.7645, 0.442], ["Si", 0.1281, 0.3728, 0.3964], ["Ge", 0.3877, 0.1278, 0.3894], ["Si", 0.1186, 0.8793, 0.3939], ["Ge", 0.3735, 0.6305, 0.401], ["Si", 0.6168, 0.3784, 0.3953], ["Ge", 0.881, 0.1202, 0.3952], ["Si", 0.6293, 0.8693, 0.3973], ["Ge", 0.8821, 0.6283, 0.3905], ["Si", 0.0039, 0.2498, 0.3517], ["Ge", 0.2483, 0.0003, 0.3502], ["Si", 0.0048, 0.7542, 0.3483], ["Ge", 0.2497, 0.5036, 0.3523], ["Si", 0.5076, 0.2552, 0.3479], ["Ge", 0.7483, 0.9974, 0.3509], ["Si", 0.5016, 0.7487, 0.3531], ["Ge", 0.7462, 0.4997, 0.3507], ["Si", 0.1223, 0.125, 0.3064], ["Ge", 0.3778, 0.375, 0.3064], ["Si", 0.1223, 0.625, 0.3064], ["Ge", 0.3778, 0.875, 0.3064], ["Si", 0.6223, 0.125, 0.3064], ["Ge", 0.8778, 0.375, 0.3064], ["Si", 0.6223, 0.625, 0.3064], ["Ge", 0.8778, 0.875, 0.3064], ["Si", 0.0027, 0.0, 0.2627], ["Ge", 0.2472, 0.25, 0.2627], ["Si", 0.0027, 0.5, 0.2627], ["Ge", 0.2472, 0.75, 0.2627], ["Si", 0.5027, 0.0, 0.2627], ["Ge", 0.7472, 0.25, 0.2627], ["Si", 0.5027, 0.5, 0.2627], ["Ge", 0.7472, 0.75, 0.2627], ["Si", 0.1223, 0.375, 0.2189], ["Ge", 0.3778, 0.125, 0.2189], ["Si", 0.1223, 0.875, 0.2189], ["Ge", 0.3778, 0.625, 0.2189], ["Si", 0.6223, 0.375, 0.2189], ["Ge", 0.8778, 0.125, 0.2189], ["Si", 0.6223, 0.875, 0.2189], ["Ge", 0.8778, 0.625, 0.2189], ["Si", 0.0027, 0.25, 0.1751], ["Ge", 0.2472, 0.0, 0.1751], ["Si", 0.0027, 0.75, 0.1751], ["Ge", 0.2472, 0.5, 0.1751], ["Si", 0.5027, 0.25, 0.1751], ["Ge", 0.7472, 0.0, 0.1751], ["Si", 0.5027, 0.75, 0.1751], ["Ge", 0.7472, 0.5, 0.1751], ["Si", 0.1223, 0.125, 0.1313], ["Ge", 0.3778, 0.375, 0.1313], ["Si", 0.1223, 0.625, 0.1313], ["Ge", 0.3778, 0.875, 0.1313], ["Si", 0.6223, 0.125, 0.1313], ["Ge", 0.8778, 0.375, 0.1313], ["Si", 0.6223, 0.625, 0.1313], ["Ge", 0.8778, 0.875, 0.1313], ["Si", 0.003, 0.0041, 0.0895], ["Ge", 0.2479, 0.2463, 0.0852], ["Si", 0.0024, 0.4994, 0.0851], ["Ge", 0.2452, 0.7511, 0.0866], ["Si", 0.5023, 0.0016, 0.0855], ["Ge", 0.7474, 0.2503, 0.087], ["Si", 0.4982, 0.5061, 0.0896], ["Ge", 0.7465, 0.7479, 0.0869], ["Si", 0.1185, 0.369, 0.04], ["Ge", 0.3812, 0.1241, 0.0388], ["Si", 0.1162, 0.88, 0.0453], ["Ge", 0.3771, 0.6259, 0.0429], ["Si", 0.6143, 0.3799, 0.0474], ["Ge", 0.8858, 0.1274, 0.0441], ["Si", 0.6213, 0.8723, 0.0419], ["Ge", 0.8795, 0.6286, 0.0412], ["Si", 0.022, 0.2238, 0.995], ["Ge", 0.2291, 0.008, 0.9969], ["Si", 0.9867, 0.7742, 0.0003], ["Ge", 0.2708, 0.4746, 0.9997], ["Si", 0.4887, 0.2782, 0.0004], ["Ge", 0.7799, 0.9766, 0.0032], ["Si", 0.5167, 0.7321, 0.9988], ["Ge", 0.72, 0.5209, 0.0028], ["O", 0.7139, 0.9566, 0.8503], ["Dy", 0.2554, 0.0019, 0.5077], ["O", 0.2304, 0.7859, 0.8022], ["O", 0.0982, 0.6932, 0.6712], ["O", 0.1539, 0.0322, 0.564], ["O", 0.2653, 0.9479, 0.9464], ["O", 0.4957, 0.0475, 0.7054], ["Dy", 0.7099, 0.2903, 0.5735], ["Dy", 0.6441, 0.1174, 0.7521], ["O", 0.2464, 0.5275, 0.9481], ["Dy", 0.35, 0.0807, 0.8977], ["Dy", 0.8241, 0.2801, 0.8162], ["Si", 0.7067, 0.4941, 0.9025], ["O", 0.934, 0.8884, 0.5597], ["O", 0.9286, 0.4582, 0.4689], ["Dy", 0.2315, 0.5409, 0.6816], ["Dy", 0.0381, 0.1148, 0.7528], ["Si", 0.6556, 0.0906, 0.8568], ["O", 0.6415, 0.1821, 0.8175], ["O", 0.9149, 0.8293, 0.8539], ["Dy", 0.6439, 0.6385, 0.5364], ["O", 0.7446, 0.9387, 0.7154], ["Dy", 0.1149, 0.8992, 0.8479], ["O", 0.6789, 0.1771, 0.6809], ["O", 0.3108, 0.9289, 0.6343], ["O", 0.9659, 0.3125, 0.5337], ["Dy", 0.6109, 0.5523, 0.6394], ["O", 0.5485, 0.5399, 0.4823], ["O", 0.7823, 0.1502, 0.8789], ["O", 0.7572, 0.0497, 0.955], ["Si", 0.0697, 0.2662, 0.6552], ["O", 0.7331, 0.3957, 0.6283], ["O", 0.2568, 0.2795, 0.5699], ["Si", 0.5614, 0.8079, 0.7898], ["O", 0.0279, 0.2554, 0.8102], ["O", 0.8671, 0.8251, 0.6524], ["Dy", 0.955, 0.6312, 0.868], ["O", 0.4583, 0.7726, 0.7543], ["Dy", 0.5789, 0.0435, 0.5272], ["O", 0.0122, 0.2278, 0.61], ["O", 0.0311, 0.4446, 0.8666], ["O", 0.2854, 0.5072, 0.5518], ["Dy", 0.3243, 0.9458, 0.7752], ["Dy", 0.3541, 0.6256, 0.806], ["O", 0.9854, 0.98, 0.698], ["Si", 0.39, 0.5693, 0.5798], ["Dy", 0.2944, 0.1148, 0.6042], ["O", 0.0279, 0.0533, 0.8851], ["O", 0.3852, 0.3856, 0.456], ["O", 0.4426, 0.6921, 0.559], ["Dy", 0.1091, 0.4095, 0.5744], ["O", 0.7906, 0.2627, 0.484], ["O", 0.0336, 0.9393, 0.7863], ["Si", 0.8739, 0.885, 0.6993], ["O", 0.1266, 0.1284, 0.9822], ["O", 0.2218, 0.8697, 0.7216], ["O", 0.4052, 0.0104, 0.5568], ["O", 0.6918, 0.7534, 0.7766], ["Dy", 0.1444, 0.8846, 0.663], ["Dy", 0.0992, 0.7429, 0.7528], ["O", 0.599, 0.9841, 0.6348], ["O", 0.5469, 0.2315, 0.5439], ["Dy", 0.394, 0.3424, 0.5296], ["O", 0.5727, 0.2354, 0.9629], ["O", 0.2419, 0.1184, 0.7532], ["O", 0.1854, 0.8111, 0.4928], ["O", 0.2807, 0.1975, 0.4866], ["Dy", 0.9767, 0.0976, 0.5512], ["O", 0.5559, 0.7424, 0.6502], ["O", 0.1195, 0.7282, 0.8822], ["O", 0.8408, 0.5489, 0.6883], ["Dy", 0.0701, 0.2511, 0.8844], ["Si", 0.499, 0.4228, 0.7351], ["O", 0.5402, 0.0909, 0.8867], ["O", 0.1963, 0.569, 0.7515], ["O", 0.3573, 0.5839, 0.6294], ["Dy", 0.5464, 0.698, 0.8968], ["O", 0.8026, 0.3948, 0.7622], ["Dy", 0.4588, 0.8495, 0.5993], ["O", 0.3693, 0.4119, 0.7079], ["Dy", 0.9919, 0.7382, 0.5234], ["Dy", 0.8375, 0.9044, 0.7946], ["O", 0.904, 0.8757, 0.4567], ["Dy", 0.3512, 0.44, 0.8947], ["Dy", 0.9219, 0.6362, 0.6339], ["O", 0.6071, 0.4702, 0.7034], ["O", 0.0718, 0.7096, 0.9675], ["Si", 0.5642, 0.1046, 0.6617], ["O", 0.3844, 0.3677, 0.9817], ["O", 0.4568, 0.1854, 0.6427], ["O", 0.6234, 0.1083, 0.4542], ["O", 0.0942, 0.6209, 0.4577], ["O", 0.2879, 0.9991, 0.8434], ["O", 0.6207, 0.6365, 0.9826], ["O", 0.7729, 0.3951, 0.8744], ["Dy", 0.2435, 0.7245, 0.9317], ["O", 0.966, 0.6049, 0.7977], ["O", 0.7481, 0.4511, 0.9519], ["Dy", 0.3534, 0.21, 0.7081], ["O", 0.4465, 0.9706, 0.474], ["O", 0.7459, 0.6627, 0.5969], ["O", 0.9017, 0.7799, 0.7349], ["O", 0.7951, 0.7024, 0.4935], ["O", 0.3678, 0.6386, 0.8841], ["O", 0.9545, 0.2628, 0.9516], ["Dy", 0.7896, 0.3496, 0.6919], ["Dy", 0.1024, 0.4449, 0.8025], ["O", 0.5155, 0.4842, 0.5773], ["O", 0.5578, 0.9542, 0.7823], ["Si", 0.8644, 0.3774, 0.5048], ["O", 0.7662, 0.4476, 0.5327], ["O", 0.887, 0.8668, 0.9779], ["O", 0.1923, 0.1872, 0.6639], ["O", 0.0171, 0.5991, 0.5713], ["O", 0.7671, 0.0921, 0.5656], ["O", 0.2733, 0.4626, 0.8331], ["O", 0.2598, 0.2546, 0.897], ["O", 0.6221, 0.859, 0.5518], ["O", 0.4888, 0.5108, 0.7747], ["O", 0.5203, 0.2778, 0.7441], ["O", 0.8377, 0.106, 0.7754], ["Dy", 0.5658, 0.8568, 0.7013], ["O", 0.0505, 0.0485, 0.4818], ["Dy", 0.752, 0.2449, 0.9367], ["O", 0.5123, 0.7577, 0.8337], ["Dy", 0.8051, 0.5927, 0.7538], ["Dy", 0.7652, 0.8958, 0.5952], ["O", 0.5599, 0.4955, 0.8998], ["O", 0.1107, 0.4114, 0.6467], ["Dy", 0.8644, 0.9663, 0.9007], ["O", 0.9817, 0.2614, 0.6963], ["O", 0.7509, 0.6309, 0.8935], ["O", 0.4547, 0.7733, 0.9549]]}, "definitions": "The barrier for holes is the channel's valence edge less the insulator's, and that for electrons is the insulator's conduction edge less the channel's. By our own rule, the glass's valence edge passes over one filled level for every 20 anions, which in oxides usually puts it 0.2 to 0.7 eV under the highest, and with nitrogen can put it further. Its conduction edge passes over up to as many empty levels that are spread over fewer than ten atoms.", "run_times": ["r²SCAN and HSE06 on the channel's crystal in our DFT code (8 atoms): 40 s on 16 vCPUs (AMD EPYC).", "melt, quench and vibrations of the glass with PET-MAD, 6 runs (104 atoms): 2,718 to 3,386 s each on 4 vCPUs (AMD EPYC).", "r²SCAN relaxation of the glass in our DFT code, 6 runs (104 atoms): 102 to 587 s each on 16 vCPUs (AMD EPYC, Intel Xeon).", "levels of the glass in our DFT code, once with HSE06 and twice with dielectric-dependent PBE0, 6 runs (104 atoms): 257 to 673 s each on 16 vCPUs (AMD EPYC, Intel Xeon).", "melt and quench of the insulator on the channel with PET-MAD, 10 runs (221 atoms): 556 to 2,001 s each on 16 vCPUs (AMD EPYC, Intel Xeon).", "r²SCAN relaxation of the stack in our DFT code, 10 runs (221 atoms): 196 to 421 s each on 16 vCPUs (AMD EPYC, Intel Xeon)."]}